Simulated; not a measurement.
{"formula": "Sr2Au3Zn4Ga", "space_group": "P-4m2", "property": "orbital make-up of the electronic states", "method": {"name": "r²SCAN, with Löwdin's projections of the states", "program": "our DFT code", "known_error": "In our tests on 61 crystals, our DFT code and VASP agreed within 0.05 eV on a centre and 1 point on a share nine times in ten, but another choice of orbitals often changes a share by 10 to 60% of itself, and typically moves a centre by 0.1 eV, or by 0.3 for an early metal's d and 0.7 for a metal's p."}, "notes": ["Our DFT code projects the states on free atoms' orbitals, made orthogonal by Löwdin's method, and our own script averages over energy, so counts and shares are approximate.", "A shell's centre is the mean energy of the middle 80% of its filled states, over all its element's atoms, and its marks are the means around their 10% and 90% points. Its count includes its share of the bonds, so a formally empty shell has one too.", "In our tests against measurement (in arXiv:1505.05245 and arXiv:2007.11150), r²SCAN put the d states of Zn and Cd 1.6 to 3.2 eV too high.", "Energies are from the Fermi level, and states are counted down to −12 eV, or −17 for Zn 3d, Ga 4s and Ga 4p. A shell may have gaps between its marks, so its centre is a mean and needn't be a level. Weight in a distant band can pull a mark far out, and the centre too.", "Densities of states are of both spins, and are converged to about 5%, except beside narrow peaks and in dips. Those at the Fermi level are averaged over about 0.1 eV, so beside a steep edge they take in its tail.", "The empty d shell of Sr is projected on for the shares, and not for the counts.", "The d shell of Sr is wide enough to take in part of the neighbours' states, so its weight at the Fermi level can be too high.", "These states are calculated without spin–orbit coupling, which would split Au 5d."], "caution": "Some of these results are doubtful; see the notes after them.", "structure": {"cell": {"a": 4.408, "c": 10.802}, "sites": [["Sr", "2g", 0, 0.5, 0.247], ["Au", "1a", 0, 0, 0], ["Au", "2g", 0, 0.5, 0.6321], ["Zn", "1c", 0.5, 0.5, 0.5], ["Zn", "1d", 0, 0, 0.5], ["Zn", "2g", 0, 0.5, 0.8718], ["Ga", "1b", 0.5, 0.5, 0]], "relaxed_in": "r²SCAN", "starting_structure": "a calculated one from the Alexandria database"}, "values": {"filled_shells": {"Au 5d": {"electrons_per_atom": 9.8, "centre_eV": -4.89, "lower_mark_eV": -6.3, "upper_mark_eV": -4.0}, "Zn 3d": {"electrons_per_atom": 10.0, "centre_eV": -7.52, "lower_mark_eV": -7.8, "upper_mark_eV": -6.8}, "Ga 4s": {"electrons_per_atom": 1.6, "centre_eV": -6.08, "lower_mark_eV": -8.8, "upper_mark_eV": -2.0}, "Ga 4p": {"electrons_per_atom": 3.2, "centre_eV": -2.58, "lower_mark_eV": -6.6, "upper_mark_eV": -0.4}}, "states_at_the_fermi_level_per_eV_per_atom": 0.45, "mean_states_per_eV_per_atom_in_ranges_from_the_fermi_level": {"−1.5 to 0 eV": 0.36, "−0.3 to 0 eV": 0.39, "0 to 0.3 eV": 0.46, "0 to 1.5 eV": 0.42}, "shares_at_the_fermi_level_percent": {"Sr 4d": 30, "Ga 4p": 14, "Au 5d": 4, "Ga 4s": 1, "Zn 3d": 1, "the rest": 49}, "states_at_the_fermi_level_per_eV_per_atom_of_its_element": {"Sr 4d": 0.68, "Au 5d": 0.065, "Zn 3d": 0.008, "Ga 4s": 0.064, "Ga 4p": 0.64}}, "ground_state": {"method": "r²SCAN", "program": "our DFT code", "energy_above_hull_meV_per_atom": 16, "magnetic_order": "none"}, "notes_on_the_results": {"notes": ["Within 1.5 eV of the Fermi level the density of states, per eV and atom and averaged over about 0.1 eV, is highest (0.48) at +0.35 eV. Within 1.5 eV of the Fermi level it is lowest (0.29) at the lower end of that range.", "The rest of the states lies in shells that aren't named, such as most elements' outer s, or in no orbital, as between the atoms. At the Fermi level it is so large that the named shells are a poor description. Most metals' empty p shells aren't projected on, so their neighbours' counts and shares take in part of that weight."]}, "run_times": {"this_property": ["Our DFT code, r²SCAN single point with density of states, 2 runs (10 atoms, 256 k-points, 1,350-point k-mesh for the density of states): 33 to 37 s each on 16 vCPUs (AMD EPYC).", "Of these, the runs added for the analysis of the shells (methods run: r²SCAN) used 9.9 vCPU-minutes.", "Of these, the runs added for the analysis of the Fermi level (methods run: r²SCAN) used 8.8 vCPU-minutes.", "A calculation may also rest on runs that weren't added for it."]}}